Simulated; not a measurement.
{"formula": "Y5Co2Te2", "space_group": "Cmcm", "property": "magnetic moments under pressure", "method": {"name": "r²SCAN+rVV10, from cells of slightly less and more volume with the shape and atoms relaxed, at 0 K", "program": "dft", "known_error": "In our tests of r²SCAN on three strongly magnetic metals, the net moment's fall with pressure was within 12% of the measured one in two of them, but three times too small in YFe₂, and in 29 crystals whose d ln m/d ln V was 1 or more, another meta-GGA found no magnetic order in half, and typically differed by a factor of two in the rest."}, "notes": ["The values leave out spin–orbit coupling.", "The remaining notes are on the crystal's structure and ground state.", "r²SCAN+rVV10 can give a metal moments that are too large, or that the real one lacks, and can choose the wrong order."], "values": {"log_moment_slope_with_log_volume": 0.82, "hydrostatic_bulk_modulus_GPa": 65.9}, "structure": {"cell": {"a": 3.956, "b": 15.111, "c": 14.981}, "sites": [["Y", "4c", 0, 0.1037, 0.25], ["Y", "8f", 0, 0.2442, 0.6269], ["Y", "8f", 0, 0.4614, 0.1205], ["Co", "4c", 0, 0.3272, 0.25], ["Co", "4c", 0, 0.9029, 0.25], ["Te", "8f", 0, 0.1168, 0.0389]], "relaxed_in": "r²SCAN+rVV10", "starting_structure": "a calculated one from the Materials Project"}, "ground_state": {"method": "r²SCAN+rVV10", "program": "dft", "energy_above_hull_meV_per_atom": 0, "magnetic_order": "ferrimagnetic"}, "notes_on_the_results": {"notes": ["With 2% less and more volume (steps of 0.02 in ln V), and the shape and atoms relaxed, in the same magnetic order, the pressure changes by +1.38 and −1.25 GPa, which is a bulk modulus of 65.9 GPa. Each 1% of volume changes a by 0.33%, b by 0.37% and c by 0.30%.", "The integral of the spin density's size, which is 0.62 μB per atom, changes by −1.77% when squeezed and by +1.51% when stretched, so d ln m/d ln V is 0.82. The net moment changes by −0.023 and +0.029 μB per formula unit."]}, "run_times": {"this_property": ["r²SCAN+rVV10 relaxation in a fixed cell, 6 runs (18 atoms, 240 k-points, spin-polarised): from 2.1 min to 4.3 min (both of those: 4 steps) on 16 vCPUs, summing to 19 min."]}}